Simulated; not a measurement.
{"formula": "CuCdVO4", "space_group": "Cmcm", "property": "elastic stiffness", "method": {"name": "r²SCAN, from the stresses under strains of about 1% with the atoms relaxed, at 0 K", "program": "dft", "known_error": "In our tests of r²SCAN on semiconductors and insulators without moments, the bulk modulus was typically 6% from the measured one (167 crystals), and the shear modulus 4%, mostly too high (57)."}, "notes": ["The constants are the independent ones, in Voigt's notation, with x along a and y in the plane of a and b.", "The first three moduli are a polycrystal's, as Hill's means of Reuss's and Voigt's bounds, and they give the sound speeds and the Debye temperature. The hydrostatic bulk modulus is a single crystal's, in the limit of zero pressure. The minimum conductivity is Cahill's estimate of what vibrations alone would carry in the same solid fully disordered, at high temperature, and isn't the crystal's.", "An elastically stable crystal can still have unstable vibrations.", "The remaining notes are on the crystal's structure and ground state.", "r²SCAN binds monovalent Cu in oxides too weakly against divalent Cu and the metal, by about 0.1 eV for each Cu atom in our test against measurement. So it makes Cu₂O unstable against CuO and Cu, though the real one is stable.", "r²SCAN puts Cu's and Ag's filled d levels too high, so such a compound's gap is typically 0.8 to 1.5 eV too narrow, and can close."], "values": {"bulk_modulus_GPa": 116, "shear_modulus_GPa": 35.7, "young_modulus_GPa": 97.1, "poisson_ratio": 0.36, "elastically_stable": true, "elastic_constants_GPa": {"C11": 173, "C12": 67.6, "C13": 88.9, "C22": 139, "C23": 96.2, "C33": 283, "C44": 22.0, "C55": 36.8, "C66": 23.1}, "density_g_per_cm3": 5.53, "hydrostatic_bulk_modulus_GPa": 109, "bulk_modulus_bounds_GPa": [109, 122], "shear_modulus_bounds_GPa": [32.2, 39.2], "universal_anisotropy_index": 1.2, "bulk_over_shear_modulus": 3.24, "young_moduli_along_x_y_z_GPa": [132, 96.5, 203], "linear_compressibilities_along_x_y_z_per_TPa": [3.42, 5.01, 0.75], "longitudinal_sound_speed_km_per_s": 5.43, "transverse_sound_speed_km_per_s": 2.54, "mean_sound_speed_km_per_s": 2.86, "debye_temperature_K": 367, "minimum_lattice_thermal_conductivity_W_per_m_K": 1.1}, "structure": {"cell": {"a": 5.982, "b": 8.996, "c": 6.492}, "sites": [["Cu", "4c", 0, 0.3075, 0.25], ["Cd", "4a", 0, 0, 0], ["V", "4c", 0, 0.6344, 0.25], ["O", "8f", 0, 0.2585, 0.5323], ["O", "8g", 0.2333, 0.5174, 0.25]], "relaxed_in": "r²SCAN", "starting_structure": "a measured one from the Crystallography Open Database"}, "ground_state": {"method": "r²SCAN", "program": "dft", "energy_above_hull_meV_per_atom": 27, "magnetic_order": "none"}, "run_times": {"this_property": ["r²SCAN relaxation in a fixed cell for the elastic constants, 7 runs (14 atoms, 128 k-points): from 11 s (5 steps) to 20 s (6 steps) on 16 vCPUs, summing to 1.9 min."]}}